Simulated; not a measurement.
{"formula": "W4Mo3", "space_group": "I4/mmm", "property": "relaxed structure and formation energy", "method": {"name": "r²SCAN", "program": "dft", "known_error": "On alloys and other crystals with few anions or none in our tests, it missed measured formation enthalpies by 0.05 eV per atom and volumes by 1.5% on average. Its competing phases and elements may have used one too. Put on one zero, their energies agreed within 0.13 meV per atom in nine of ten, but about one magnetic run in fifty ended in another state."}, "notes": ["A learned potential took the relaxation's first steps, and DFT finished it. No distortion of lower symmetry was looked for, except any that an order of spins or orbitals brings, so the crystal may be unstable against one.", "The values with spin–orbit coupling rest on a further run, with no atom moved. All the others leave it out.", "The hull is built from a list of measured and predicted phases of these elements, in the same method. Most of those were relaxed by a learned potential and then loosely by DFT, which in a few left the potential's cell as it was.", "In our tests the cohesive energies of 22 transition metals missed by 0.4 eV per atom on average, and a compound carries its elements' errors in proportion.", "The states at the Fermi level are averaged over about 0.1 eV.", "A label such as W1 counts that element's sites, in the structure's order.", "The formation energy is relative to bcc W and bcc Mo.", "Our list of phases has no other structure of this formula, so none was compared."], "structure": {"cell": {"a": 3.161, "c": 22.149}, "sites": [["W", "4e", 0, 0, 0.1431], ["W", "4e", 0, 0, 0.4286], ["Mo", "2a", 0, 0, 0], ["Mo", "4e", 0, 0, 0.2856]], "relaxed_in": "r²SCAN", "before_relaxation": {"source": "a calculated one from the Alexandria database", "space_group": "I4/mmm", "cell": {"a": 3.176, "c": 22.241}, "sites": [["W", "4e", 0, 0, 0.1432], ["W", "4e", 0, 0, 0.4286], ["Mo", "2a", 0, 0, 0], ["Mo", "4e", 0, 0, 0.2857]]}}, "values": {"formation_energy_eV_per_atom": 0.0, "energy_above_hull_meV_per_atom": 6, "cohesive_energy_eV_per_atom": 6.97, "band_gap_eV": 0.0, "states_at_fermi_level_per_eV_per_atom": 0.48, "unenhanced_sommerfeld_coefficient_mJ_per_K2_per_mol_of_atoms": 1.14, "density_g_per_cm3": 15.35, "volume_Å3_per_atom": 15.81, "magnetic_order": "none", "formation_energy_with_spin_orbit_eV_per_atom": 0.008, "band_gap_with_spin_orbit_eV": 0.0, "states_at_fermi_level_with_spin_orbit_per_eV_per_atom": 0.49, "dimensions_of_bonding": 3, "is_polar": false, "nearest_neighbours_Å": {"Mo–Mo": 2.73, "W–Mo": 2.74}, "neighbours": {"W1": "6 Mo (4 at 2.74, 1 at 3.16 and 1 at 3.17 Å) and 8 W (4 at 2.74 and 4 at 3.16 Å)", "W2": "5 Mo (4 at 2.74 and 1 at 3.17 Å) and 9 W (4 at 2.74 and 5 at 3.16 Å)", "Mo1": "10 W (8 at 2.74 and 2 at 3.17 Å) and 4 Mo at 3.16 Å", "Mo2": "8 Mo (4 at 2.73 and 4 at 3.16 Å) and 6 W (4 at 2.74, 1 at 3.16 and 1 at 3.17 Å)"}, "lowest_mixture_of_other_formulas": [{"formula": "WMo", "space_group": "Pm-3m", "share_of_atoms": 0.809, "formation_energy_eV_per_atom": -0.008, "structure_is_from": "OQMD"}, {"formula": "W7Mo", "space_group": "R-3m", "share_of_atoms": 0.191, "formation_energy_eV_per_atom": -0.003, "structure_is_from": "Alexandria"}], "energy_above_that_mixture_meV_per_atom": 6}, "notes_on_the_results": {"notes": ["The relaxed crystal is itself among the listed phases, one from Alexandria.", "No lower state came from starting with parallel spins."]}, "run_times": {"relaxation_and_ground_state": ["The learned potential PET-MAD, first guess at the structure, which DFT may not use (7 atoms): 10 s on 4 vCPUs (AMD EPYC).", "r²SCAN single point, 5 runs (7 atoms): from 6 s (288 k-points, light settings) to 17 s (1,024 k-points) on 4 vCPUs (AMD EPYC), summing to 50 s.", "r²SCAN relaxation (7 atoms, 324 k-points, 5 steps): 16 s on 4 vCPUs (AMD EPYC).", "r²SCAN single point with band energies (7 atoms, 400 k-points, bands at 198 k-points): 17 s on 4 vCPUs (AMD EPYC).", "r²SCAN single point with density of states (7 atoms, 243 k-points, 1,944-point k-mesh for the density of states): 13 s on 4 vCPUs (AMD EPYC).", "r²SCAN+SOC single point with density of states (7 atoms, 243 k-points, 1,944-point k-mesh for the density of states): 19 s on 16 vCPUs (AMD EPYC).", "Together these used 12 vCPU-minutes."]}}